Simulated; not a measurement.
{"formula": "Hf2Fe2RhIrAl2", "space_group": "P-4m2", "property": "elastic stiffness", "method": {"name": "r²SCAN, from the stresses under strains of about 1% with the atoms relaxed, at 0 K", "program": "dft", "known_error": "In our tests of r²SCAN on semiconductors and insulators without moments, the bulk modulus was typically 6% from the measured one (167 crystals), and the shear modulus 4%, mostly too high (57). The strained cells have tetrahedra with Blöchl's correction."}, "notes": ["The constants are the independent ones, in Voigt's notation, with x along a and y in the plane of a and b.", "The first three moduli are a polycrystal's, as Hill's means of Reuss's and Voigt's bounds, and they give the sound speeds and the Debye temperature. The hydrostatic bulk modulus is a single crystal's, in the limit of zero pressure. The minimum conductivity is Cahill's estimate of what vibrations alone would carry in the same solid fully disordered, at high temperature, and isn't the crystal's.", "An elastically stable crystal can still have unstable vibrations.", "The values leave out spin–orbit coupling.", "The remaining notes are on the crystal's structure and ground state.", "r²SCAN puts the magnetic metals Cr, Fe and Co too low in energy beside many of their compounds, so one that has been made can seem unstable, most of all where that element is among its competing phases.", "In an intermetallic compound, boride, carbide or silicide of a transition metal, the gap in r²SCAN can be too wide as well as too narrow."], "values": {"bulk_modulus_GPa": 207, "shear_modulus_GPa": 124, "young_modulus_GPa": 311, "poisson_ratio": 0.25, "elastically_stable": true, "elastic_constants_GPa": {"C11": 374, "C12": 122, "C13": 126, "C33": 370, "C44": 126, "C66": 122}, "density_g_per_cm3": 11.8, "hydrostatic_bulk_modulus_GPa": 207, "bulk_modulus_bounds_GPa": [207, 207], "shear_modulus_bounds_GPa": [124, 124], "universal_anisotropy_index": 0.0, "bulk_over_shear_modulus": 1.67, "young_moduli_along_x_y_z_GPa": [313, 313, 306], "linear_compressibilities_along_x_y_z_per_TPa": [1.61, 1.61, 1.61], "longitudinal_sound_speed_km_per_s": 5.63, "transverse_sound_speed_km_per_s": 3.25, "mean_sound_speed_km_per_s": 3.61, "debye_temperature_K": 441, "minimum_lattice_thermal_conductivity_W_per_m_K": 1.1}, "structure": {"cell": {"a": 4.337, "c": 6.134}, "sites": [["Hf", "2g", 0, 0.5, 0.2477], ["Fe", "1a", 0, 0, 0], ["Fe", "1c", 0.5, 0.5, 0.5], ["Rh", "1b", 0.5, 0.5, 0], ["Ir", "1d", 0, 0, 0.5], ["Al", "2g", 0, 0.5, 0.749]], "relaxed_in": "r²SCAN", "starting_structure": "a calculated one from the Open Quantum Materials Database"}, "ground_state": {"method": "r²SCAN", "program": "dft", "energy_above_hull_meV_per_atom": 79, "magnetic_order": "none"}, "run_times": {"this_property": ["r²SCAN relaxation in a fixed cell for the elastic constants, 4 runs (8 atoms, 2,816 k-points): from 25 s (3 steps) to 69 s (4 steps) on 16 vCPUs (AMD EPYC), summing to 3.0 min."]}}